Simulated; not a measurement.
{"formula": "C14H18Cl2N2", "space_group": "C2", "property": "refractive index and optical absorption", "method": {"name": "r²SCAN+rVV10 by independent particles, moved to HSE06's gap, without excitons, local fields, phonons or spin–orbit coupling", "program": "dft", "known_error": "In our tests on three crystals of molecules or rare-gas atoms the refractive index was 6 to 9% too high, partly because their relaxed cells are denser than the measured ones."}, "notes": ["Local fields, which are strong in a molecule or a molecular ion, would lower the index most along its bonds, and can halve the birefringence.", "The onsets rest on HSE06's gap, which is too narrow in such crystals, and leave out excitons, which lower a real edge and so take back much of that error, or reverse it. In our two tests, that gap lay 0.3 and 0.4 eV above the measured edge of absorption.", "Coordinates of k are in the reciprocal axes of the conventional cell.", "The remaining notes are on the crystal's structure and ground state.", "In a crystal of molecules, the gap in r²SCAN+rVV10 was typically 35 to 45% narrower than by G₀W₀ in our tests."], "structure": {"cell": {"a": 23.865, "b": 6.107, "c": 4.735, "beta": 101.58}, "sites": [["C", "4c", 0.0299, 0, 0.4765], ["C", "4c", 0.047, 0.8284, 0.3178], ["C", "4c", 0.0566, 0.3416, 0.7817], ["C", "4c", 0.0702, 0.1608, 0.5926], ["C", "4c", 0.1018, 0.8166, 0.2619], ["C", "4c", 0.1254, 0.1489, 0.5366], ["C", "4c", 0.1402, 0.9801, 0.3707], ["H", "4c", 0.0109, 0.3544, 0.7734], ["H", "4c", 0.0162, 0.7024, 0.2355], ["H", "4c", 0.0777, 0.3112, 1.0058], ["H", "4c", 0.0726, 0.4981, 0.719], ["H", "4c", 0.1148, 0.6832, 0.1388], ["H", "4c", 0.1566, 0.2734, 0.624], ["H", "4c", 0.2042, 0.8397, 0.1913], ["H", "4c", 0.2054, 0.1172, 0.1983], ["H", "4c", 0.2288, 0.974, 0.5003], ["N", "4c", 0.1975, 0.9767, 0.3082], ["Cl", "4c", 0.2131, 0.4715, 0.1205]], "relaxed_in": "r²SCAN+rVV10", "starting_structure": "a measured one from the Crystallography Open Database"}, "values": {"refractive_index_at_long_wavelengths": 1.76, "electronic_permittivity": 3.11, "refractive_index_at_589_nm": 1.81, "refractive_index_at_589_nm_by_polarisation": {"nearly perpendicular to the ab plane": 1.69, "along b": 1.81, "at 7° from a": 1.91}, "birefringence_at_long_wavelengths": 0.191, "birefringence_at_589_nm": 0.219, "abbe_number": 26, "onset_of_direct_absorption_at_1_per_μm_eV": 5.03, "onset_above_band_gap_eV": 0.23, "onset_of_direct_absorption_at_10_per_μm_eV": 5.05, "direct_absorption_at_589_nm_per_μm": 0, "efficiency_of_an_ideal_solar_cell_0.5_μm_thick_by_direct_absorption_percent": 0.0}, "ground_state": {"method": "r²SCAN+rVV10", "program": "dft", "energy_above_hull_meV_per_atom": 131, "magnetic_order": "none"}, "notes_on_the_results": {"notes": ["Every transition is moved up by 0.77 eV, which makes the least direct gap 5.03 eV, as in HSE06. The band gap in HSE06 is 4.81 eV, and without phonons nothing is absorbed between the two.", "The transition across r²SCAN+rVV10's least direct gap, at the zone-boundary point k = (0.5, 0.5, 0), is allowed: its Kane energy 2|p|²/m is 1.54 eV, as a mean over polarisations.", "Some polarisation reaches 1 per μm at 5.03 eV, and at 5.13 eV all of them do, a spread of 0.10 eV. The first polarisation lies at 3° from a and the last along b, 90° apart.", "Up to 12 eV, the mean ε₂, smoothed by 0.1 eV, has peaks of 4.4 at 5.2 eV, 5.1 at 5.7 eV, 3.2 at 6.4 eV and 2.6 at 10.5 eV."]}, "run_times": {"this_property": ["HSE06 single point with band energies (36 atoms, 15 k-points, bands at 6 k-points): 13 s on 16 vCPUs (AMD EPYC).", "r²SCAN+rVV10 single point with independent-particle optics (36 atoms, 48 k-points, 24-point k-mesh for the optics, 134 bands, k·p interpolation between the k-points): 36 s on 16 vCPUs (Intel Xeon).", "r²SCAN+rVV10 single point with independent-particle optics (36 atoms, 48 k-points, 1 k-point for the optics, 54 empty bands): 18 s on 16 vCPUs (Intel Xeon).", "Together these used 18 vCPU-minutes."]}}